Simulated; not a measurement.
{"formula": "NaMgAlH6", "space_group": "P4_2nm", "property": "refractive index and optical absorption", "method": {"name": "r²SCAN by independent particles, moved to HSE06's gap, without excitons, local fields, phonons or spin–orbit coupling", "program": "dft", "known_error": "In our tests on 54 crystals with direct gaps over 1.2 eV, it missed the refractive index measured below the gap by 3% on average, while Abbe numbers were about a quarter too high, and absorption near the edge was often only half the measured."}, "notes": ["The onsets share the error of HSE06's gap. In our tests on 150 semiconductors to which it gave 1 to 4 eV, HSE06 missed the measured gap by 0.3 eV on average, and was up to about 1 eV too narrow in ionic ones.", "The remaining notes are on the crystal's structure and ground state.", "The gap in r²SCAN is typically 20 to 30% too narrow, by our tests."], "structure": {"cell": {"a": 4.514, "c": 8.9}, "sites": [["Na", "2a", 0, 0, 0], ["Mg", "2a", 0, 0, 0.3329], ["Al", "2a", 0, 0, 0.6656], ["H", "4c", 0.1744, 0.1744, 0.5148], ["H", "4c", 0.1985, 0.1985, 0.803], ["H", "4c", 0.2281, 0.2281, 0.1806]], "relaxed_in": "r²SCAN", "starting_structure": "a calculated one from the Alexandria database"}, "values": {"refractive_index_at_long_wavelengths": 1.83, "electronic_permittivity": 3.36, "refractive_index_at_589_nm": 1.88, "refractive_index_at_589_nm_by_polarisation": {"across c": 1.88, "along c": 1.89}, "birefringence_at_long_wavelengths": 0.017, "birefringence_at_589_nm": 0.017, "abbe_number": 23, "onset_of_direct_absorption_at_1_per_μm_eV": 4.57, "onset_above_band_gap_eV": 0.7, "onset_of_direct_absorption_at_10_per_μm_eV": 5.27, "direct_absorption_at_589_nm_per_μm": 0, "efficiency_of_an_ideal_solar_cell_0.5_μm_thick_by_direct_absorption_percent": 0.0}, "ground_state": {"method": "r²SCAN", "program": "dft", "energy_above_hull_meV_per_atom": 39, "magnetic_order": "none"}, "notes_on_the_results": {"notes": ["Every transition is moved up by 0.48 eV, which makes the least direct gap 4.04 eV, as in HSE06. The band gap in HSE06 is 3.88 eV, and without phonons nothing is absorbed between the two.", "The transition across r²SCAN's least direct gap, at Γ, is forbidden or nearly so: its Kane energy 2|p|²/m is under 0.01 eV. The first transition at that point whose mean Kane energy is 1 eV or more lies 1.56 eV higher.", "Direct absorption that is under 1 per μm, but can still matter in a thick piece, begins at the least direct gap of 4.04 eV.", "Some polarisation reaches 1 per μm at 4.35 eV, and at 4.73 eV all of them do, a spread of 0.38 eV. By axis, it is first reached at 4.73 eV across c and 4.35 eV along c.", "Up to 11 eV, the mean ε₂, smoothed by 0.1 eV, has peaks of 7.3 at 7.0 eV and 6.4 at 8.3 eV."]}, "run_times": {"this_property": ["HSE06 single point with band energies (18 atoms, 32 k-points, bands at 1 k-point): 5 s on 16 vCPUs (AMD EPYC).", "r²SCAN single point with independent-particle optics (18 atoms, 100 k-points, 50-point k-mesh for the optics, 73 bands, k·p interpolation between the k-points): 87 s on 4 vCPUs (Intel Xeon).", "r²SCAN single point with independent-particle optics (18 atoms, 100 k-points, 1 k-point for the optics, 28 empty bands): 19 s on 4 vCPUs (Intel Xeon).", "Together these used 8.4 vCPU-minutes."]}}